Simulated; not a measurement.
{"formula": "La3AsO3", "space_group": "C2/m", "property": "Bader charges", "method": {"name": "r²SCAN, with Bader's analysis of the density", "program": "our DFT code", "known_error": "In our tests on over 100 crystals, our DFT code's and VASP's mean charges of an element differed by 0.01 e in the median, and by about 0.3 e at most, in perchlorates, where our DFT code's match a calculation with all the electrons."}, "notes": ["Sites are numbered by element in the order of the structure's list, and are given only where an element's atoms differ by 0.05 e or more.", "A Bader charge is not an oxidation state: in a salt it's usually smaller, and in an alloy it also counts how the atoms share the space.", "Our own script averages the atoms' charges, and gives any maximum of the density on a bond between two like atoms of a non-metal or metalloid to those atoms.", "The remaining notes are on the crystal's structure and ground state.", "The gap in r²SCAN is typically 20 to 30% too narrow, by our tests."], "structure": {"cell": {"a": 13.771, "b": 4.002, "c": 12.224, "beta": 118.62}, "sites": [["La", "4i", 0.1158, 0, 0.4491], ["La", "4i", 0.1271, 0, 0.8874], ["La", "4i", 0.3405, 0, 0.7902], ["As", "4i", 0.3749, 0, 0.317], ["O", "4i", 0.0657, 0, 0.2082], ["O", "4i", 0.3114, 0, 0.587], ["O", "4i", 0.3384, 0, 0.9902]], "relaxed_in": "r²SCAN", "starting_structure": "a calculated one from the Open Quantum Materials Database"}, "values": {"mean_charges_e": {"La": 1.97, "As": -1.75, "O": -1.39}, "charges_of_unlike_sites_e": {"O1": -1.39, "O2": -1.35, "O3": -1.42}, "mean_basin_volumes_Å3": {"La": 20.9, "As": 37.6, "O": 15.9}}, "ground_state": {"method": "r²SCAN", "program": "our DFT code", "energy_above_hull_meV_per_atom": 26, "magnetic_order": "none"}, "run_times": {"this_property": ["Our DFT code, r²SCAN single point with Bader charges (14 atoms, 135 k-points): 31 s on 4 vCPUs (AMD EPYC)."]}}